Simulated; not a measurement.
{"subject": "A step of wet etching: the Si–O bond of Si(NH₂)₃–OSiH₃, attacked in water by HF with H₃O⁺, with 3 further water molecules", "context": "The cluster is a free molecule that stands for one site of silicon oxynitride, with no lattice to hold it. The etchant is met in acidified HF. Clusters and etchants are crossed systematically, so this needn't be a workable etch, and one step's rate isn't a film's etch rate.", "cluster_smiles": "N[Si:1](N)(N)[O:2][SiH3]", "etchant_smiles": "[FH:3].[OH3+]", "numbered_atoms": "1 is the centre, 2 leaves it, and 3 or an atom like it attacks. Protons on N, O, S and halogens are free to move, so the names are of the starting forms.", "total_charge": 1, "method": {"search": "A learned potential (OrbMol-v2), with a correction for the solvent that we fitted to DFT, searched at random for the complexes, intermediates and saddles, with protons passing directly or by way of the other molecules. It kept only paths on which the named etchant breaks the named bond, though a water may bind the centre too, and which leave the cluster's other bonds whole. So an attack by another of the molecules, on another bond or on a capping group may be faster. Most of that search ran on a quicker network that we taught to copy the potential, which then refined the lowest. All structures are closed shells, so no path by way of radicals, or of the solid's own electrons and holes, was searched.", "structures_and_vibrations": "B3LYP-D4 in PySCF, in a C-PCM continuum of water with SMD's radii (but at least 2 Å for metals), then converged the lowest candidates, followed each saddle downhill to both its ends by relaxations in short steps, and gave the vibrations, by differences of its forces. Its basis is def2-SVP on H to F, and def2-TZVP on heavier atoms without the main groups' f functions, with diffuse functions on N, chalcogens and halogens. Every structure, vibration and energy here is from DFT or beyond. ", "energies": "Final energies are single points by PySCF, in the def2-TZVPD basis with density fitting, in SMD's continuum of water at 25 °C, with SMD18's radii for Br and I and at least 2 Å for each metal. Elements past Kr have def2's scalar-relativistic core potentials, and there is no other relativity, no spin–orbit coupling and no counterpoise correction. The second continuum is C-PCM, with 1.2 times the van der Waals radii (1.32 Å for H, and at least 2.4 Å for metals) and no surface tensions. The values in a vacuum are on the same structures. There most ions with two or more negative charges don't bind their last electrons, which only the basis holds in. CCSD(T) is a composite estimate of its basis limit in a vacuum, with ωB97M-V's solvation energy added: Hartree–Fock in quadruple zeta, MP2's correlation extrapolated from triple and quadruple zeta (both by PySCF), and Psi4's DLPNO-CCSD(T) less its local MP2 in triple zeta, with its normal cut-offs, but for a tight one on pairs and looser ones on triples. The bases are jun-cc-pV(n+d)Z for H, B to F and Al to Cl, cc-pwCVnZ for the d block, and aug-cc-pwCVnZ less its highest diffuse shell for the heavier p block, with core potentials from Cu on. The d block's outer cores and the heavier p block's d shells are correlated, and other cores are frozen. On 14 small reactions of ours, the local approximation was 0.014 eV (0.6% of their mean size) from canonical CCSD(T) on average, and at most 0.04 eV (3%), and bound every complex a little too weakly.", "charges_and_bond_orders": "Charges, Wiberg's bond orders (both in intrinsic atomic orbitals) and frontier levels are ωB97M-V's in SMD. Atoms are numbered by their lines in that point's own structure, and angles are in degrees.", "free_energies": "A free energy adds to each method's energy the zero-point and thermal terms of a rigid rotor and harmonic oscillator, with Grimme's free-rotor entropy for soft modes, at 1 mol/L. Each state is the lowest arrangement that was found for it, with no symmetry number or entropy of conformers, so values are for one bond. Changes of conformer and of hydrogen bonds, the moves of protons away from an intermediate's centre or within the reactants' and products' complexes, and a metal's uptake of water are all taken to be fast.", "barriers_and_rates": "The barrier is the largest rise in free energy along the path, from the separate reactants, their complex, or any intermediate that is reached before that rise's top. B3LYP-D4, with estimated thermal terms, judges which minima off the path are so reached. But where such a minimum seemed deep enough to raise the barrier, and its way in lay within about 30 kJ/mol of that top, ωB97M-V at 25 °C settles it for all methods. Every method's barrier is along the path that is lowest by ωB97M-V, which needn't be its own lowest. Rates are Eyring's, with no tunnelling or recrossing. The continuum is that of pure water at 25 °C at every temperature, which is a rough stand-in for a hot or concentrated bath, and its own entropy is counted in the energy. Bringing molecules together costs a gas's entropy here, so a barrier from the separate reactants probably grows too fast with temperature, by roughly 15 kJ/mol in 100 K, and these rates give no reliable activation energy."}, "known_errors": "These calculations missed their check against measurements, in every method. On 31 measured rates of molecules in water, ωB97M-V's barriers are 13 kJ/mol (17%) off on average, which is over a hundredfold in rate. It orders 49 of 53 clearly different pairs of molecules' rates rightly, but its differences are about as far off as the measured ones are large. Against 19 etch rates of Si, Ge and their compounds, each taken as one site's barrier, it's 27 kJ/mol (30%) off, and orders only 16 of 21 clear pairs rightly, so it doesn't predict selectivities. Its 22 activation energies are 30 kJ/mol (51%) too low on average. No molecule tested an oxidation, fluoride's attack on Si, or any bond of Si or Ge but Si–O, and nothing tested HfO₂, ZrO₂, a low-k film or any III–V compound but AlN. For Si–O bonds, ωB97M-V's barriers are 13 kJ/mol (19%) too high on average for four methylsiloxanes with H₃O⁺ and OH⁻, but 30 (30%) too low against six etch rates of silica. In our own tests, three new searches in place of the one, with an earlier and less thorough way of following them up, moved 102 barriers by 4 kJ/mol (6%) on average, 13 of them by over 10, and by at most 26. Converging and vibrating the structures again in a triple-zeta basis on every atom moved 21 smaller cases' barriers by 1.2 kJ/mol (1.4%) on average, and by at most 4. The forces leave out the grid's response. Adding it, on a finer grid, moved 34 structures' free energies by 0.3 kJ/mol on average (0.4% of a typical barrier), and by at most 3.", "separate_reactants": {"about": "The zero of every level is the cluster alone at 1 mol/L, and the etchant together with its waters at 1 mol/L, each in the continuum. That leaves out the coming together of HF and H₃O⁺ from a dilute bath, whose free energy is +21 kJ/mol by ωB97M-V at 1 mol/L, from three waters round each.", "cluster": {"centre": "Si2", "centre's_charge": 1.79, "centre's_neighbours": [{"atoms": "Si2–O5", "group": "O(Si), which leaves", "length_ang": 1.659, "bond_order": 0.67, "charge": -1.03, "hydrogen_bonds_accepted": 0}, {"atoms": "Si2–N1", "group": "NH₂", "length_ang": 1.719, "bond_order": 0.79, "charge": -1.06, "hydrogen_bonds_accepted": 0, "angle_from_the_leaving_atom": 104}, {"atoms": "Si2–N3", "group": "NH₂", "length_ang": 1.704, "bond_order": 0.83, "charge": -1.06, "hydrogen_bonds_accepted": 0, "angle_from_the_leaving_atom": 118}, {"atoms": "Si2–N4", "group": "NH₂", "length_ang": 1.715, "bond_order": 0.81, "charge": -1.06, "hydrogen_bonds_accepted": 0, "angle_from_the_leaving_atom": 103}], "highest_filled_eV": -9.337, "lowest_empty_eV": 0.83}, "etchant_with_its_waters": {"molecules": "HF + H₃O⁺ + 3 H₂O", "highest_filled_eV": -12.274, "imaginary_modes_counted_as_real_per_cm": ["30i"]}}, "mechanism": "associative: the centre takes a new group, and the bond breaks afterwards", "lowest_path_found": [{"point": "the reactants' complex", "molecules": "Si₂H₁₀N₃O⁺ + HF + 4 H₂O", "free_energy_at_25_C_kJ_per_mol": {"ωB97M-V": -33.6, "PBE0-D3(BJ)": -38.5, "r²SCAN-D4": -34.8, "LC-ωPBE-D3(BJ)": -34.7, "ωB97M-V in C-PCM": -44.3}, "energy_without_thermal_terms_by_ωB97M-V_kJ_per_mol": -97.5, "centre": "Si2", "centre's_charge": 1.85, "centre's_neighbours": [{"atoms": "Si2–O5", "group": "O(Si), which leaves", "length_ang": 1.615, "bond_order": 0.76, "charge": -1.01, "hydrogen_bonds_accepted": 0}, {"atoms": "Si2–N1", "group": "NH₃", "length_ang": 1.831, "bond_order": 0.55, "charge": -0.81, "hydrogen_bonds_accepted": 0, "angle_from_the_leaving_atom": 102}, {"atoms": "Si2–N3", "group": "NH₂", "length_ang": 1.705, "bond_order": 0.82, "charge": -1.02, "hydrogen_bonds_accepted": 1, "angle_from_the_leaving_atom": 119}, {"atoms": "Si2–N4", "group": "NH₂", "length_ang": 1.677, "bond_order": 0.9, "charge": -1.05, "hydrogen_bonds_accepted": 0, "angle_from_the_leaving_atom": 110}], "imaginary_modes_counted_as_real_per_cm": ["12i"]}, {"point": "saddle 1", "what": "Between the two ends of its descents, Si2–F7 forms, H24 moves from O10 to O11 and H27 moves from F7 to O10.", "unstable_mode_per_cm": "152i", "that_mode_mostly_changes": ["Si2–F7", "O10–H27"], "free_energy_at_25_C_kJ_per_mol": {"ωB97M-V": -21.0, "PBE0-D3(BJ)": -20.0, "r²SCAN-D4": -22.1, "LC-ωPBE-D3(BJ)": -20.7, "ωB97M-V in C-PCM": -28.5}, "energy_without_thermal_terms_by_ωB97M-V_kJ_per_mol": -89.1, "centre": "Si2", "centre's_charge": 1.8, "centre's_neighbours": [{"atoms": "Si2–O5", "group": "O(Si), which leaves", "length_ang": 1.629, "bond_order": 0.72, "charge": -1.01, "hydrogen_bonds_accepted": 0}, {"atoms": "Si2–N1", "group": "NH₃", "length_ang": 1.862, "bond_order": 0.54, "charge": -0.79, "hydrogen_bonds_accepted": 0, "angle_from_the_leaving_atom": 99}, {"atoms": "Si2–N3", "group": "NH₂", "length_ang": 1.724, "bond_order": 0.79, "charge": -1.01, "hydrogen_bonds_accepted": 1, "angle_from_the_leaving_atom": 111}, {"atoms": "Si2–N4", "group": "NH₂", "length_ang": 1.69, "bond_order": 0.87, "charge": -1.04, "hydrogen_bonds_accepted": 0, "angle_from_the_leaving_atom": 117}, {"atoms": "Si2–F7", "group": "FH", "length_ang": 2.357, "bond_order": 0.15, "charge": -0.56, "hydrogen_bonds_accepted": 0, "angle_from_the_leaving_atom": 83}], "other_changing_bonds": [{"atoms": "F7–H27", "length_ang": 1.089, "bond_order": 0.46}, {"atoms": "O10–H27", "length_ang": 1.269, "bond_order": 0.36}]}, {"point": "intermediate 1", "what": "an adduct", "molecules": "Si₂H₁₀N₃OF + H₃O⁺ + 3 H₂O", "free_energy_at_25_C_kJ_per_mol": {"ωB97M-V": -65.1, "PBE0-D3(BJ)": -64.6, "r²SCAN-D4": -67.7, "LC-ωPBE-D3(BJ)": -65.7, "ωB97M-V in C-PCM": -67.0}, "energy_without_thermal_terms_by_ωB97M-V_kJ_per_mol": -139.5, "centre": "Si2", "centre's_charge": 1.8, "centre's_neighbours": [{"atoms": "Si2–O5", "group": "O(Si), which leaves", "length_ang": 1.671, "bond_order": 0.65, "charge": -1.02, "hydrogen_bonds_accepted": 0}, {"atoms": "Si2–N1", "group": "NH₃", "length_ang": 2.002, "bond_order": 0.41, "charge": -0.77, "hydrogen_bonds_accepted": 0, "angle_from_the_leaving_atom": 87}, {"atoms": "Si2–N3", "group": "NH₂", "length_ang": 1.751, "bond_order": 0.73, "charge": -1.0, "hydrogen_bonds_accepted": 1, "angle_from_the_leaving_atom": 112}, {"atoms": "Si2–N4", "group": "NH₂", "length_ang": 1.71, "bond_order": 0.84, "charge": -1.04, "hydrogen_bonds_accepted": 0, "angle_from_the_leaving_atom": 120}, {"atoms": "Si2–F7", "group": "F", "length_ang": 1.737, "bond_order": 0.46, "charge": -0.61, "hydrogen_bonds_accepted": 1, "angle_from_the_leaving_atom": 93}], "imaginary_modes_counted_as_real_per_cm": ["17i"]}, {"point": "saddle 2", "what": "Between the two ends of its descents, H22 moves from O8 to N3 and H29 moves from O11 to O8.", "unstable_mode_per_cm": "576i", "that_mode_mostly_changes": ["O11–H29", "O8–H29"], "free_energy_at_25_C_kJ_per_mol": {"ωB97M-V": -69.3, "PBE0-D3(BJ)": -70.6, "r²SCAN-D4": -76.6, "LC-ωPBE-D3(BJ)": -71.9, "ωB97M-V in C-PCM": -72.3}, "energy_without_thermal_terms_by_ωB97M-V_kJ_per_mol": -136.6, "note": "By ωB97M-V, with the thermal terms, it lies under a neighbouring minimum, and so is no barrier from that side.", "centre": "Si2", "centre's_charge": 1.81, "centre's_neighbours": [{"atoms": "Si2–O5", "group": "O(Si), which leaves", "length_ang": 1.668, "bond_order": 0.66, "charge": -1.02, "hydrogen_bonds_accepted": 0}, {"atoms": "Si2–N1", "group": "NH₃", "length_ang": 1.989, "bond_order": 0.42, "charge": -0.77, "hydrogen_bonds_accepted": 0, "angle_from_the_leaving_atom": 87}, {"atoms": "Si2–N3", "group": "NH₂", "length_ang": 1.769, "bond_order": 0.69, "charge": -0.97, "hydrogen_bonds_accepted": 1, "angle_from_the_leaving_atom": 113}, {"atoms": "Si2–N4", "group": "NH₂", "length_ang": 1.706, "bond_order": 0.85, "charge": -1.04, "hydrogen_bonds_accepted": 0, "angle_from_the_leaving_atom": 122}, {"atoms": "Si2–F7", "group": "F", "length_ang": 1.737, "bond_order": 0.46, "charge": -0.61, "hydrogen_bonds_accepted": 1, "angle_from_the_leaving_atom": 93}], "other_changing_bonds": [{"atoms": "N3–H22", "length_ang": 1.548, "bond_order": 0.23}, {"atoms": "O8–H22", "length_ang": 1.063, "bond_order": 0.61}, {"atoms": "O8–H29", "length_ang": 1.176, "bond_order": 0.45}, {"atoms": "O11–H29", "length_ang": 1.241, "bond_order": 0.39}]}, {"point": "intermediate 2", "what": "an adduct", "molecules": "Si₂H₁₁N₃OF⁺ + 4 H₂O", "free_energy_at_25_C_kJ_per_mol": {"ωB97M-V": -113.1, "PBE0-D3(BJ)": -111.6, "r²SCAN-D4": -111.3, "LC-ωPBE-D3(BJ)": -114.4, "ωB97M-V in C-PCM": -122.2}, "energy_without_thermal_terms_by_ωB97M-V_kJ_per_mol": -198.4, "centre": "Si2", "centre's_charge": 1.86, "centre's_neighbours": [{"atoms": "Si2–O5", "group": "O(Si), which leaves", "length_ang": 1.634, "bond_order": 0.7, "charge": -1.02, "hydrogen_bonds_accepted": 0}, {"atoms": "Si2–N1", "group": "NH₃", "length_ang": 1.931, "bond_order": 0.47, "charge": -0.77, "hydrogen_bonds_accepted": 0, "angle_from_the_leaving_atom": 90}, {"atoms": "Si2–N3", "group": "NH₂", "length_ang": 1.722, "bond_order": 0.8, "charge": -1.02, "hydrogen_bonds_accepted": 1, "angle_from_the_leaving_atom": 122}, {"atoms": "Si2–N4", "group": "NH₃", "length_ang": 1.929, "bond_order": 0.48, "charge": -0.77, "hydrogen_bonds_accepted": 0, "angle_from_the_leaving_atom": 92}, {"atoms": "Si2–F7", "group": "F", "length_ang": 1.642, "bond_order": 0.59, "charge": -0.6, "hydrogen_bonds_accepted": 0, "angle_from_the_leaving_atom": 115}]}, {"point": "saddle 3", "what": "Between the two ends of its descents, Si2–O10 forms.", "unstable_mode_per_cm": "101i", "that_mode_mostly_changes": ["Si2–O10"], "free_energy_at_25_C_kJ_per_mol": {"ωB97M-V": -79.4, "PBE0-D3(BJ)": -70.7, "r²SCAN-D4": -76.3, "LC-ωPBE-D3(BJ)": -76.2, "ωB97M-V in C-PCM": -84.7}, "energy_without_thermal_terms_by_ωB97M-V_kJ_per_mol": -166.6, "centre": "Si2", "centre's_charge": 1.83, "centre's_neighbours": [{"atoms": "Si2–O5", "group": "O(Si), which leaves", "length_ang": 1.655, "bond_order": 0.68, "charge": -1.02, "hydrogen_bonds_accepted": 0}, {"atoms": "Si2–N1", "group": "NH₃", "length_ang": 1.939, "bond_order": 0.47, "charge": -0.76, "hydrogen_bonds_accepted": 0, "angle_from_the_leaving_atom": 95}, {"atoms": "Si2–N3", "group": "NH₂", "length_ang": 1.764, "bond_order": 0.73, "charge": -1.0, "hydrogen_bonds_accepted": 1, "angle_from_the_leaving_atom": 105}, {"atoms": "Si2–N4", "group": "NH₃", "length_ang": 1.919, "bond_order": 0.49, "charge": -0.76, "hydrogen_bonds_accepted": 0, "angle_from_the_leaving_atom": 97}, {"atoms": "Si2–F7", "group": "F", "length_ang": 1.664, "bond_order": 0.56, "charge": -0.61, "hydrogen_bonds_accepted": 0, "angle_from_the_leaving_atom": 100}, {"atoms": "Si2–O10", "group": "OH₂", "length_ang": 2.539, "bond_order": 0.14, "charge": -0.77, "hydrogen_bonds_accepted": 0, "angle_from_the_leaving_atom": 174}]}, {"point": "intermediate 3", "what": "an adduct", "molecules": "Si₂H₁₃N₃O₂F⁺ + 3 H₂O", "free_energy_at_25_C_kJ_per_mol": {"ωB97M-V": -106.9, "PBE0-D3(BJ)": -99.9, "r²SCAN-D4": -108.0, "LC-ωPBE-D3(BJ)": -108.4, "ωB97M-V in C-PCM": -110.8}, "energy_without_thermal_terms_by_ωB97M-V_kJ_per_mol": -192.2, "centre": "Si2", "centre's_charge": 1.8, "centre's_neighbours": [{"atoms": "Si2–O5", "group": "O(Si), which leaves", "length_ang": 1.712, "bond_order": 0.6, "charge": -1.03, "hydrogen_bonds_accepted": 0}, {"atoms": "Si2–N1", "group": "NH₃", "length_ang": 1.955, "bond_order": 0.45, "charge": -0.75, "hydrogen_bonds_accepted": 0, "angle_from_the_leaving_atom": 92}, {"atoms": "Si2–N3", "group": "NH₃", "length_ang": 1.952, "bond_order": 0.45, "charge": -0.74, "hydrogen_bonds_accepted": 0, "angle_from_the_leaving_atom": 91}, {"atoms": "Si2–N4", "group": "NH₂", "length_ang": 1.796, "bond_order": 0.66, "charge": -1.0, "hydrogen_bonds_accepted": 1, "angle_from_the_leaving_atom": 95}, {"atoms": "Si2–F7", "group": "F", "length_ang": 1.712, "bond_order": 0.49, "charge": -0.63, "hydrogen_bonds_accepted": 0, "angle_from_the_leaving_atom": 93}, {"atoms": "Si2–O10", "group": "OH₂", "length_ang": 1.877, "bond_order": 0.43, "charge": -0.71, "hydrogen_bonds_accepted": 0, "angle_from_the_leaving_atom": 178}]}, {"point": "saddle 4", "what": "Between the two ends of its descents, H30 moves from O10 to O9.", "unstable_mode_per_cm": "436i", "that_mode_mostly_changes": ["O10–H30", "O9–H30"], "free_energy_at_25_C_kJ_per_mol": {"ωB97M-V": -91.3, "PBE0-D3(BJ)": -89.3, "r²SCAN-D4": -99.5, "LC-ωPBE-D3(BJ)": -94.5, "ωB97M-V in C-PCM": -94.1}, "energy_without_thermal_terms_by_ωB97M-V_kJ_per_mol": -177.1, "note": "By ωB97M-V, with the thermal terms, it lies under a neighbouring minimum, and so is no barrier from that side.", "centre": "Si2", "centre's_charge": 1.8, "centre's_neighbours": [{"atoms": "Si2–O5", "group": "O(Si), which leaves", "length_ang": 1.727, "bond_order": 0.59, "charge": -1.04, "hydrogen_bonds_accepted": 0}, {"atoms": "Si2–N1", "group": "NH₃", "length_ang": 1.968, "bond_order": 0.44, "charge": -0.75, "hydrogen_bonds_accepted": 0, "angle_from_the_leaving_atom": 90}, {"atoms": "Si2–N3", "group": "NH₃", "length_ang": 1.958, "bond_order": 0.45, "charge": -0.74, "hydrogen_bonds_accepted": 0, "angle_from_the_leaving_atom": 90}, {"atoms": "Si2–N4", "group": "NH₂", "length_ang": 1.806, "bond_order": 0.65, "charge": -0.99, "hydrogen_bonds_accepted": 1, "angle_from_the_leaving_atom": 94}, {"atoms": "Si2–F7", "group": "F", "length_ang": 1.726, "bond_order": 0.48, "charge": -0.64, "hydrogen_bonds_accepted": 0, "angle_from_the_leaving_atom": 92}, {"atoms": "Si2–O10", "group": "OH", "length_ang": 1.818, "bond_order": 0.49, "charge": -0.8, "hydrogen_bonds_accepted": 1, "angle_from_the_leaving_atom": 178}], "other_changing_bonds": [{"atoms": "O9–H30", "length_ang": 1.162, "bond_order": 0.47}, {"atoms": "O10–H30", "length_ang": 1.265, "bond_order": 0.37}]}, {"point": "intermediate 4", "what": "an adduct", "molecules": "Si₂H₁₂N₃O₂F + H₃O⁺ + 2 H₂O", "free_energy_at_25_C_kJ_per_mol": {"ωB97M-V": -86.4, "PBE0-D3(BJ)": -84.3, "r²SCAN-D4": -94.5, "LC-ωPBE-D3(BJ)": -89.2, "ωB97M-V in C-PCM": -87.7}, "energy_without_thermal_terms_by_ωB97M-V_kJ_per_mol": -177.0, "centre": "Si2", "centre's_charge": 1.8, "centre's_neighbours": [{"atoms": "Si2–O5", "group": "O(Si), which leaves", "length_ang": 1.734, "bond_order": 0.58, "charge": -1.04, "hydrogen_bonds_accepted": 0}, {"atoms": "Si2–N1", "group": "NH₃", "length_ang": 1.972, "bond_order": 0.44, "charge": -0.75, "hydrogen_bonds_accepted": 0, "angle_from_the_leaving_atom": 90}, {"atoms": "Si2–N3", "group": "NH₃", "length_ang": 1.964, "bond_order": 0.44, "charge": -0.74, "hydrogen_bonds_accepted": 0, "angle_from_the_leaving_atom": 89}, {"atoms": "Si2–N4", "group": "NH₂", "length_ang": 1.812, "bond_order": 0.64, "charge": -0.99, "hydrogen_bonds_accepted": 1, "angle_from_the_leaving_atom": 93}, {"atoms": "Si2–F7", "group": "F", "length_ang": 1.731, "bond_order": 0.48, "charge": -0.64, "hydrogen_bonds_accepted": 0, "angle_from_the_leaving_atom": 91}, {"atoms": "Si2–O10", "group": "OH", "length_ang": 1.79, "bond_order": 0.53, "charge": -0.84, "hydrogen_bonds_accepted": 1, "angle_from_the_leaving_atom": 179}]}, {"point": "saddle 5", "what": "Between the two ends of its descents, H23 moves from O8 to O5.", "unstable_mode_per_cm": "511i", "that_mode_mostly_changes": ["O5–H23", "O8–H23"], "free_energy_at_25_C_kJ_per_mol": {"ωB97M-V": -75.5, "PBE0-D3(BJ)": -72.6, "r²SCAN-D4": -83.7, "LC-ωPBE-D3(BJ)": -79.2, "ωB97M-V in C-PCM": -80.5}, "energy_without_thermal_terms_by_ωB97M-V_kJ_per_mol": -157.1, "centre": "Si2", "centre's_charge": 1.8, "centre's_neighbours": [{"atoms": "Si2–O5", "group": "O(Si), which leaves", "length_ang": 1.834, "bond_order": 0.46, "charge": -0.91, "hydrogen_bonds_accepted": 1}, {"atoms": "Si2–N1", "group": "NH₂", "length_ang": 1.802, "bond_order": 0.66, "charge": -0.99, "hydrogen_bonds_accepted": 1, "angle_from_the_leaving_atom": 95}, {"atoms": "Si2–N3", "group": "NH₃", "length_ang": 1.977, "bond_order": 0.44, "charge": -0.75, "hydrogen_bonds_accepted": 0, "angle_from_the_leaving_atom": 87}, {"atoms": "Si2–N4", "group": "NH₃", "length_ang": 1.986, "bond_order": 0.43, "charge": -0.76, "hydrogen_bonds_accepted": 0, "angle_from_the_leaving_atom": 170}, {"atoms": "Si2–F7", "group": "F", "length_ang": 1.715, "bond_order": 0.48, "charge": -0.63, "hydrogen_bonds_accepted": 0, "angle_from_the_leaving_atom": 87}, {"atoms": "Si2–O10", "group": "OH", "length_ang": 1.716, "bond_order": 0.62, "charge": -0.95, "hydrogen_bonds_accepted": 0, "angle_from_the_leaving_atom": 93}], "other_changing_bonds": [{"atoms": "O5–H23", "length_ang": 1.221, "bond_order": 0.4}, {"atoms": "O8–H23", "length_ang": 1.194, "bond_order": 0.43}], "other_imaginary_modes_counted_as_real_per_cm": ["13i"]}, {"point": "intermediate 5", "what": "an adduct", "molecules": "Si₂H₁₃N₃O₂F⁺ + 3 H₂O", "free_energy_at_25_C_kJ_per_mol": {"ωB97M-V": -77.1, "PBE0-D3(BJ)": -70.3, "r²SCAN-D4": -77.7, "LC-ωPBE-D3(BJ)": -78.4, "ωB97M-V in C-PCM": -80.2}, "energy_without_thermal_terms_by_ωB97M-V_kJ_per_mol": -167.8, "centre": "Si2", "centre's_charge": 1.8, "centre's_neighbours": [{"atoms": "Si2–O5", "group": "OH(Si), which leaves", "length_ang": 1.92, "bond_order": 0.39, "charge": -0.84, "hydrogen_bonds_accepted": 0}, {"atoms": "Si2–N1", "group": "NH₃", "length_ang": 1.964, "bond_order": 0.45, "charge": -0.75, "hydrogen_bonds_accepted": 0, "angle_from_the_leaving_atom": 87}, {"atoms": "Si2–N3", "group": "NH₂", "length_ang": 1.789, "bond_order": 0.67, "charge": -1.0, "hydrogen_bonds_accepted": 1, "angle_from_the_leaving_atom": 90}, {"atoms": "Si2–N4", "group": "NH₃", "length_ang": 1.949, "bond_order": 0.46, "charge": -0.75, "hydrogen_bonds_accepted": 0, "angle_from_the_leaving_atom": 86}, {"atoms": "Si2–F7", "group": "F", "length_ang": 1.717, "bond_order": 0.49, "charge": -0.62, "hydrogen_bonds_accepted": 0, "angle_from_the_leaving_atom": 83}, {"atoms": "Si2–O10", "group": "OH", "length_ang": 1.706, "bond_order": 0.65, "charge": -0.94, "hydrogen_bonds_accepted": 0, "angle_from_the_leaving_atom": 176}]}, {"point": "saddle 6", "what": "Between the two ends of its descents, Si2–O5 breaks.", "unstable_mode_per_cm": "62i", "that_mode_mostly_changes": ["Si2–O5"], "free_energy_at_25_C_kJ_per_mol": {"ωB97M-V": -74.2, "PBE0-D3(BJ)": -63.8, "r²SCAN-D4": -70.6, "LC-ωPBE-D3(BJ)": -70.5, "ωB97M-V in C-PCM": -80.3}, "energy_without_thermal_terms_by_ωB97M-V_kJ_per_mol": -152.9, "centre": "Si2", "centre's_charge": 1.85, "centre's_neighbours": [{"atoms": "Si2–O5", "group": "OH(Si), which leaves", "length_ang": 2.815, "bond_order": 0.07, "charge": -0.91, "hydrogen_bonds_accepted": 0}, {"atoms": "Si2–N1", "group": "NH₃", "length_ang": 1.931, "bond_order": 0.47, "charge": -0.76, "hydrogen_bonds_accepted": 0, "angle_from_the_leaving_atom": 85}, {"atoms": "Si2–N3", "group": "NH₃", "length_ang": 1.932, "bond_order": 0.48, "charge": -0.75, "hydrogen_bonds_accepted": 0, "angle_from_the_leaving_atom": 75}, {"atoms": "Si2–N4", "group": "NH₂", "length_ang": 1.739, "bond_order": 0.74, "charge": -1.02, "hydrogen_bonds_accepted": 1, "angle_from_the_leaving_atom": 172}, {"atoms": "Si2–F7", "group": "F", "length_ang": 1.663, "bond_order": 0.56, "charge": -0.61, "hydrogen_bonds_accepted": 0, "angle_from_the_leaving_atom": 71}, {"atoms": "Si2–O10", "group": "OH", "length_ang": 1.659, "bond_order": 0.73, "charge": -0.92, "hydrogen_bonds_accepted": 0, "angle_from_the_leaving_atom": 75}]}, {"point": "the products' complex", "molecules": "SiH₁₁N₃O₂F⁺ + SiH₄O + 2 H₂O", "free_energy_at_25_C_kJ_per_mol": {"ωB97M-V": -153.7, "PBE0-D3(BJ)": -143.5, "r²SCAN-D4": -150.8, "LC-ωPBE-D3(BJ)": -152.9, "ωB97M-V in C-PCM": -163.1}, "energy_without_thermal_terms_by_ωB97M-V_kJ_per_mol": -238.5, "centre": "Si2", "centre's_charge": 1.83, "centre's_neighbours": [{"atoms": "Si2–O5", "group": "OH(Si), which leaves", "length_ang": 3.905, "bond_order": 0, "charge": -0.92, "hydrogen_bonds_accepted": 1}, {"atoms": "Si2–N1", "group": "NH₃", "length_ang": 1.944, "bond_order": 0.47, "charge": -0.76, "hydrogen_bonds_accepted": 0}, {"atoms": "Si2–N3", "group": "NH₃", "length_ang": 1.966, "bond_order": 0.45, "charge": -0.76, "hydrogen_bonds_accepted": 0}, {"atoms": "Si2–N4", "group": "NH₃", "length_ang": 1.952, "bond_order": 0.45, "charge": -0.76, "hydrogen_bonds_accepted": 0}, {"atoms": "Si2–F7", "group": "F", "length_ang": 1.709, "bond_order": 0.5, "charge": -0.65, "hydrogen_bonds_accepted": 0}, {"atoms": "Si2–O8", "group": "OH", "length_ang": 1.739, "bond_order": 0.58, "charge": -0.88, "hydrogen_bonds_accepted": 1}, {"atoms": "Si2–O10", "group": "OH", "length_ang": 1.703, "bond_order": 0.64, "charge": -0.97, "hydrogen_bonds_accepted": 0}], "imaginary_modes_counted_as_real_per_cm": ["6i"]}], "another_path": {"mechanism": "associative: the centre takes a new group, and the bond breaks afterwards", "points": ["the reactants' complex", {"point": "saddle 7", "what": "Between the two ends of its descents, Si2–O10 forms.", "unstable_mode_per_cm": "79i", "that_mode_mostly_changes": ["Si2–O10"], "free_energy_at_25_C_kJ_per_mol": {"ωB97M-V": -17.0, "PBE0-D3(BJ)": -16.0, "r²SCAN-D4": -15.3, "LC-ωPBE-D3(BJ)": -21.5, "ωB97M-V in C-PCM": -21.9}, "energy_without_thermal_terms_by_ωB97M-V_kJ_per_mol": -81.7, "centre": "Si2", "centre's_charge": 1.86, "centre's_neighbours": [{"atoms": "Si2–O5", "group": "O(Si), which leaves", "length_ang": 1.591, "bond_order": 0.79, "charge": -1.0, "hydrogen_bonds_accepted": 0}, {"atoms": "Si2–N1", "group": "NH₂", "length_ang": 1.666, "bond_order": 0.94, "charge": -1.04, "hydrogen_bonds_accepted": 0, "angle_from_the_leaving_atom": 122}, {"atoms": "Si2–N3", "group": "NH₃", "length_ang": 1.803, "bond_order": 0.61, "charge": -0.81, "hydrogen_bonds_accepted": 0, "angle_from_the_leaving_atom": 104}, {"atoms": "Si2–N4", "group": "NH₃", "length_ang": 1.799, "bond_order": 0.61, "charge": -0.82, "hydrogen_bonds_accepted": 0, "angle_from_the_leaving_atom": 107}, {"atoms": "Si2–O10", "group": "OH₂", "length_ang": 2.955, "bond_order": 0.05, "charge": -0.81, "hydrogen_bonds_accepted": 0, "angle_from_the_leaving_atom": 73}], "other_imaginary_modes_counted_as_real_per_cm": ["32i"]}, {"point": "intermediate 6", "what": "an adduct", "molecules": "Si₂H₁₃N₃O₂²⁺ + F⁻ + 3 H₂O", "free_energy_at_25_C_kJ_per_mol": {"ωB97M-V": -36.5, "PBE0-D3(BJ)": -41.7, "r²SCAN-D4": -43.8, "LC-ωPBE-D3(BJ)": -46.2, "ωB97M-V in C-PCM": -38.4}, "energy_without_thermal_terms_by_ωB97M-V_kJ_per_mol": -122.1, "centre": "Si2", "centre's_charge": 1.8, "centre's_neighbours": [{"atoms": "Si2–O5", "group": "O(Si), which leaves", "length_ang": 1.63, "bond_order": 0.73, "charge": -1.01, "hydrogen_bonds_accepted": 0}, {"atoms": "Si2–N1", "group": "NH₂", "length_ang": 1.708, "bond_order": 0.85, "charge": -1.01, "hydrogen_bonds_accepted": 1, "angle_from_the_leaving_atom": 130}, {"atoms": "Si2–N3", "group": "NH₃", "length_ang": 1.956, "bond_order": 0.46, "charge": -0.77, "hydrogen_bonds_accepted": 0, "angle_from_the_leaving_atom": 89}, {"atoms": "Si2–N4", "group": "NH₃", "length_ang": 1.839, "bond_order": 0.58, "charge": -0.82, "hydrogen_bonds_accepted": 0, "angle_from_the_leaving_atom": 112}, {"atoms": "Si2–O10", "group": "OH₂", "length_ang": 1.834, "bond_order": 0.47, "charge": -0.73, "hydrogen_bonds_accepted": 0, "angle_from_the_leaving_atom": 92}]}, {"point": "saddle 8", "what": "Between the two ends of its descents, H24 moves from O10 to O11 and H29 moves from O11 to F7.", "unstable_mode_per_cm": "673i", "that_mode_mostly_changes": ["O11–H24", "O10–H24"], "free_energy_at_25_C_kJ_per_mol": {"ωB97M-V": -41.4, "PBE0-D3(BJ)": -42.9, "r²SCAN-D4": -47.7, "LC-ωPBE-D3(BJ)": -50.2, "ωB97M-V in C-PCM": -43.8}, "energy_without_thermal_terms_by_ωB97M-V_kJ_per_mol": -114.2, "note": "By ωB97M-V, with the thermal terms, it lies under a neighbouring minimum, and so is no barrier from that side.", "centre": "Si2", "centre's_charge": 1.79, "centre's_neighbours": [{"atoms": "Si2–O5", "group": "O(Si), which leaves", "length_ang": 1.64, "bond_order": 0.7, "charge": -1.01, "hydrogen_bonds_accepted": 0}, {"atoms": "Si2–N1", "group": "NH₂", "length_ang": 1.69, "bond_order": 0.9, "charge": -1.03, "hydrogen_bonds_accepted": 0, "angle_from_the_leaving_atom": 129}, {"atoms": "Si2–N3", "group": "NH₃", "length_ang": 1.928, "bond_order": 0.48, "charge": -0.78, "hydrogen_bonds_accepted": 0, "angle_from_the_leaving_atom": 88}, {"atoms": "Si2–N4", "group": "NH₃", "length_ang": 1.872, "bond_order": 0.53, "charge": -0.79, "hydrogen_bonds_accepted": 0, "angle_from_the_leaving_atom": 113}, {"atoms": "Si2–O10", "group": "OH₂", "length_ang": 1.818, "bond_order": 0.49, "charge": -0.77, "hydrogen_bonds_accepted": 0, "angle_from_the_leaving_atom": 89}], "other_changing_bonds": [{"atoms": "F7–H29", "length_ang": 1.424, "bond_order": 0.21}, {"atoms": "O10–H24", "length_ang": 1.206, "bond_order": 0.42}, {"atoms": "O11–H24", "length_ang": 1.217, "bond_order": 0.41}, {"atoms": "O11–H29", "length_ang": 1.041, "bond_order": 0.63}], "other_imaginary_modes_counted_as_real_per_cm": ["41i"]}, {"point": "intermediate 7", "what": "an adduct", "molecules": "Si₂H₁₂N₃O₂⁺ + HF + 3 H₂O", "free_energy_at_25_C_kJ_per_mol": {"ωB97M-V": -96.3, "PBE0-D3(BJ)": -95.3, "r²SCAN-D4": -98.4, "LC-ωPBE-D3(BJ)": -100.1, "ωB97M-V in C-PCM": -100.5}, "energy_without_thermal_terms_by_ωB97M-V_kJ_per_mol": -178.1, "centre": "Si2", "centre's_charge": 1.79, "centre's_neighbours": [{"atoms": "Si2–O5", "group": "O(Si), which leaves", "length_ang": 1.65, "bond_order": 0.67, "charge": -1.02, "hydrogen_bonds_accepted": 0}, {"atoms": "Si2–N1", "group": "NH₃", "length_ang": 1.956, "bond_order": 0.45, "charge": -0.76, "hydrogen_bonds_accepted": 0, "angle_from_the_leaving_atom": 89}, {"atoms": "Si2–N3", "group": "NH₃", "length_ang": 1.97, "bond_order": 0.44, "charge": -0.76, "hydrogen_bonds_accepted": 0, "angle_from_the_leaving_atom": 91}, {"atoms": "Si2–N4", "group": "NH₂", "length_ang": 1.705, "bond_order": 0.85, "charge": -1.04, "hydrogen_bonds_accepted": 0, "angle_from_the_leaving_atom": 122}, {"atoms": "Si2–O10", "group": "OH", "length_ang": 1.666, "bond_order": 0.7, "charge": -0.9, "hydrogen_bonds_accepted": 1, "angle_from_the_leaving_atom": 114}]}, {"point": "saddle 9", "what": "Between the two ends of its descents, Si2–F7 forms and H16 moves from F7 to O8.", "unstable_mode_per_cm": "152i", "that_mode_mostly_changes": ["Si2–F7", "F7–H16"], "free_energy_at_25_C_kJ_per_mol": {"ωB97M-V": -43.8, "PBE0-D3(BJ)": -36.0, "r²SCAN-D4": -45.3, "LC-ωPBE-D3(BJ)": -43.7, "ωB97M-V in C-PCM": -40.3}, "energy_without_thermal_terms_by_ωB97M-V_kJ_per_mol": -128.3, "centre": "Si2", "centre's_charge": 1.79, "centre's_neighbours": [{"atoms": "Si2–O5", "group": "O(Si), which leaves", "length_ang": 1.691, "bond_order": 0.64, "charge": -1.02, "hydrogen_bonds_accepted": 0}, {"atoms": "Si2–N1", "group": "NH₃", "length_ang": 1.946, "bond_order": 0.45, "charge": -0.74, "hydrogen_bonds_accepted": 0, "angle_from_the_leaving_atom": 89}, {"atoms": "Si2–N3", "group": "NH₃", "length_ang": 1.946, "bond_order": 0.46, "charge": -0.75, "hydrogen_bonds_accepted": 0, "angle_from_the_leaving_atom": 89}, {"atoms": "Si2–N4", "group": "NH₂", "length_ang": 1.73, "bond_order": 0.76, "charge": -1.07, "hydrogen_bonds_accepted": 0, "angle_from_the_leaving_atom": 99}, {"atoms": "Si2–F7", "group": "F", "length_ang": 2.354, "bond_order": 0.16, "charge": -0.62, "hydrogen_bonds_accepted": 1, "angle_from_the_leaving_atom": 78}, {"atoms": "Si2–O10", "group": "OH", "length_ang": 1.714, "bond_order": 0.64, "charge": -0.88, "hydrogen_bonds_accepted": 1, "angle_from_the_leaving_atom": 160}], "other_changing_bonds": [{"atoms": "F7–H16", "length_ang": 1.238, "bond_order": 0.32}, {"atoms": "O8–H16", "length_ang": 1.123, "bond_order": 0.51}]}, "intermediate 4", "saddle 5", "intermediate 5", "saddle 6", "the products' complex"]}, "other_minima": [{"point": "intermediate 8", "what": "an adduct", "molecules": "Si₂H₁₃N₃O₂F⁺ + 3 H₂O", "free_energy_at_25_C_kJ_per_mol": {"ωB97M-V": -172.2, "PBE0-D3(BJ)": -164.5, "r²SCAN-D4": -169.6, "LC-ωPBE-D3(BJ)": -174.6, "ωB97M-V in C-PCM": -182.9}, "energy_without_thermal_terms_by_ωB97M-V_kJ_per_mol": -260.1, "centre": "Si2", "centre's_charge": 1.82, "centre's_neighbours": [{"atoms": "Si2–O5", "group": "O(Si), which leaves", "length_ang": 1.717, "bond_order": 0.59, "charge": -1.04, "hydrogen_bonds_accepted": 0}, {"atoms": "Si2–N1", "group": "NH₃", "length_ang": 1.956, "bond_order": 0.45, "charge": -0.76, "hydrogen_bonds_accepted": 0, "angle_from_the_leaving_atom": 90}, {"atoms": "Si2–N3", "group": "NH₃", "length_ang": 1.93, "bond_order": 0.47, "charge": -0.77, "hydrogen_bonds_accepted": 0, "angle_from_the_leaving_atom": 88}, {"atoms": "Si2–N4", "group": "NH₃", "length_ang": 1.945, "bond_order": 0.47, "charge": -0.76, "hydrogen_bonds_accepted": 0, "angle_from_the_leaving_atom": 89}, {"atoms": "Si2–F7", "group": "F", "length_ang": 1.7, "bond_order": 0.51, "charge": -0.63, "hydrogen_bonds_accepted": 0, "angle_from_the_leaving_atom": 93}, {"atoms": "Si2–O10", "group": "OH", "length_ang": 1.739, "bond_order": 0.59, "charge": -0.9, "hydrogen_bonds_accepted": 1, "angle_from_the_leaving_atom": 175}]}], "ways_into_side_wells": [{"from": "intermediate 4", "to": "intermediate 8", "point": "saddle 10", "what": "Between the two ends of its descents, H25 moves from O8 to N4 and H26 moves from O9 to O8.", "unstable_mode_per_cm": "632i", "that_mode_mostly_changes": ["O8–H26", "N4–H25", "O9–H26", "O8–H25"], "free_energy_at_25_C_kJ_per_mol": {"ωB97M-V": -91.7, "PBE0-D3(BJ)": -93.8, "r²SCAN-D4": -106.0, "LC-ωPBE-D3(BJ)": -98.4, "ωB97M-V in C-PCM": -92.3}, "energy_without_thermal_terms_by_ωB97M-V_kJ_per_mol": -172.6, "note": "By ωB97M-V, with the thermal terms, it lies under a neighbouring minimum, and so is no barrier from that side.", "centre": "Si2", "centre's_charge": 1.8, "centre's_neighbours": [{"atoms": "Si2–O5", "group": "O(Si), which leaves", "length_ang": 1.735, "bond_order": 0.58, "charge": -1.04, "hydrogen_bonds_accepted": 0}, {"atoms": "Si2–N1", "group": "NH₃", "length_ang": 1.968, "bond_order": 0.44, "charge": -0.75, "hydrogen_bonds_accepted": 0, "angle_from_the_leaving_atom": 90}, {"atoms": "Si2–N3", "group": "NH₃", "length_ang": 1.964, "bond_order": 0.44, "charge": -0.74, "hydrogen_bonds_accepted": 0, "angle_from_the_leaving_atom": 89}, {"atoms": "Si2–N4", "group": "NH₂", "length_ang": 1.832, "bond_order": 0.6, "charge": -0.94, "hydrogen_bonds_accepted": 1, "angle_from_the_leaving_atom": 92}, {"atoms": "Si2–F7", "group": "F", "length_ang": 1.729, "bond_order": 0.48, "charge": -0.64, "hydrogen_bonds_accepted": 0, "angle_from_the_leaving_atom": 91}, {"atoms": "Si2–O10", "group": "OH", "length_ang": 1.772, "bond_order": 0.55, "charge": -0.87, "hydrogen_bonds_accepted": 1, "angle_from_the_leaving_atom": 179}], "other_changing_bonds": [{"atoms": "N4–H25", "length_ang": 1.451, "bond_order": 0.31}, {"atoms": "O8–H25", "length_ang": 1.111, "bond_order": 0.54}, {"atoms": "O8–H26", "length_ang": 1.316, "bond_order": 0.34}, {"atoms": "O9–H26", "length_ang": 1.128, "bond_order": 0.51}], "other_imaginary_modes_counted_as_real_per_cm": ["44i"]}], "net_reaction": {"about": "That bond's reaction with the neutral reagent, between separate molecules in the continuum with no explicit water, each at 1 mol/L but for water, which is pure. Against eight measured equilibria, ωB97M-V's net reactions are 28 kJ/mol (109%) too favourable for the four in which HF replaces a borate's OH, and 6 (47%) off on average for the rest. Against the NBS tables (Wagman et al., J. Phys. Chem. Ref. Data 11, Suppl. 2, 1982), ωB97M-V in SMD hydrates a lone HF 14 kJ/mol (43%) too weakly, and a water 4 kJ/mol (16%) too strongly, which by itself makes the side with HF too high.", "smiles": "F + N[Si](N)(N)O[SiH3] >> N[Si](N)(N)F + O[SiH3]", "free_energy_at_25_C_kJ_per_mol": {"ωB97M-V": -39.3, "PBE0-D3(BJ)": -36.9, "r²SCAN-D4": -40.5, "LC-ωPBE-D3(BJ)": -37.2, "CCSD(T)": -36.2, "ωB97M-V in C-PCM": -35.8}, "energy_without_thermal_terms_by_ωB97M-V_kJ_per_mol": -28.2}, "other_saddles_or_held_points": {"about": "These are the structures' own B3LYP-D4 energies, with no thermal terms, above the reactants' complex. None is on the paths above.", "list": [{"between": ["intermediate 8", "an adduct"], "is_a_saddle": true, "energy_kJ_per_mol": -42.9, "changing_bonds_ang": ["Si–F 2.68"]}, {"between": ["intermediate 8", "intermediate 3"], "is_a_saddle": true, "energy_kJ_per_mol": -42.4, "changing_bonds_ang": ["N–H 1.27", "O–H 1.25", "O–H 1.48", "O–H 1.05"]}, {"between": ["the products' complex", "intermediate 8"], "is_a_saddle": true, "energy_kJ_per_mol": -14.6, "changing_bonds_ang": ["Si–O 2.78"]}, {"between": ["an adduct", "an adduct"], "is_a_saddle": true, "energy_kJ_per_mol": 14.3, "changing_bonds_ang": ["O–H 1.26", "O–H 1.16"]}, {"between": ["the reactants' complex", "intermediate 2"], "is_a_saddle": true, "energy_kJ_per_mol": 18.2, "changing_bonds_ang": ["Si–F 2.40", "F–H 1.12", "O–H 1.23"]}, {"between": ["the reactants' complex", "an adduct"], "is_a_saddle": true, "energy_kJ_per_mol": 21.2, "changing_bonds_ang": ["Si–O 2.64"]}]}, "starts_in_the_search": 9632, "series": ["Si–OSiH₃, with OH or NH₂ on the centre, in which what changes is the number of NH₂ groups on the centre", "Si(NH₂)₃ bound to SiH₃ through a bridge, in which what changes is the bridge", "Si(NH₂)₃–OSiH₃ with each etchant"], "structures_ang": {"the separate cluster": ["N 0.515 0.556 1.552", "Si 0.456 -0.465 0.170", "N 1.905 -0.155 -0.669", "N 0.337 -2.172 0.287", "O -0.969 -0.055 -0.574", "Si -1.861 1.277 -0.934", "H 1.341 0.540 2.148", "H -0.322 0.682 2.118", "H 2.292 0.783 -0.733", "H 2.198 -0.735 -1.451", "H 1.093 -2.695 0.724", "H -0.562 -2.594 0.513", "H -2.486 1.834 0.292", "H -1.013 2.325 -1.558", "H -2.925 0.875 -1.884"], "the reactants' complex": ["N -0.150 1.212 0.132", "Si -1.509 0.138 0.726", "N -0.723 -1.366 0.891", "N -2.773 0.025 -0.371", "O -1.990 0.919 2.055", "Si -2.414 1.035 3.645", "F 2.072 0.124 1.469", "O 3.149 1.085 -2.255", "O 0.699 -2.020 -1.480", "O 2.982 -0.926 -0.461", "O 0.487 0.482 -2.554", "H 0.066 1.040 -0.877", "H -0.366 2.211 0.231", "H 0.126 -1.395 1.460", "H -1.310 -2.171 1.117", "H -2.700 -0.501 -1.239", "H -3.550 0.681 -0.376", "H -1.766 2.239 4.210", "H -1.958 -0.177 4.367", "H -3.886 1.158 3.741", "H 0.551 -2.919 -1.809", "H 3.675 0.896 -3.047", "H 2.209 0.962 -2.530", "H 2.233 -1.443 -0.855", "H 0.114 -1.906 -0.687", "H 0.728 1.029 0.659", "H 2.497 -0.352 0.617", "H 3.155 -0.200 -1.122", "H 0.484 -0.489 -2.375", "H -0.131 0.629 -3.285"], "saddle 1": ["N 2.258 0.951 0.678", "Si 0.543 0.459 1.211", "N 0.761 -1.251 1.158", "N 0.415 1.401 2.608", "O -0.283 0.971 -0.097", "Si -1.176 2.219 -0.693", "F -1.601 -0.202 1.934", "O 0.612 -1.943 -1.537", "O 2.532 0.003 -1.980", "O -3.145 -0.757 0.240", "O -2.019 -1.433 -2.023", "H 2.373 1.971 0.647", "H 3.001 0.596 1.292", "H 1.676 -1.590 1.461", "H 0.042 -1.803 1.623", "H -0.367 1.315 3.250", "H 1.229 1.836 3.036", "H -2.282 2.554 0.234", "H -1.724 1.793 -2.000", "H -0.311 3.411 -0.878", "H 1.903 -0.757 -1.948", "H 0.664 -1.783 -0.550", "H 0.866 -2.869 -1.670", "H -2.699 -1.032 -0.626", "H 3.388 -0.383 -2.220", "H 2.459 0.601 -0.291", "H -2.307 -0.475 1.150", "H -3.704 -1.502 0.515", "H -1.055 -1.625 -1.895", "H -2.051 -0.677 -2.629"], "intermediate 1": ["N 2.749 -0.058 1.042", "Si 0.838 0.303 1.518", "N 0.594 -1.427 1.642", "N 1.371 1.376 2.737", "O 0.634 0.858 -0.045", "Si 0.266 2.239 -0.837", "F -0.824 0.603 1.927", "O 0.119 -2.352 -0.896", "O -1.665 0.228 -3.738", "O -2.893 0.157 0.287", "O -2.041 -1.281 -1.652", "H 3.234 0.804 0.775", "H 3.299 -0.484 1.795", "H 1.383 -2.001 1.939", "H -0.228 -1.711 2.174", "H 0.721 1.830 3.371", "H 2.340 1.556 2.978", "H 0.326 1.962 -2.293", "H 1.242 3.311 -0.514", "H -1.096 2.719 -0.494", "H -1.503 -0.292 -4.542", "H 0.298 -2.038 0.049", "H 0.037 -3.317 -0.842", "H -2.385 -0.700 -0.876", "H -0.886 0.802 -3.650", "H 2.816 -0.685 0.235", "H -2.155 0.320 0.920", "H -3.577 -0.304 0.796", "H -1.148 -1.730 -1.352", "H -1.865 -0.688 -2.456"], "saddle 2": ["N 2.973 0.195 1.008", "Si 1.041 0.301 1.471", "N 0.909 -1.427 1.117", "N 1.453 0.977 2.982", "O 0.864 1.249 0.110", "Si -0.239 2.323 -0.459", "F -0.653 0.385 1.844", "O 0.554 -1.782 -1.444", "O -2.099 0.593 -3.587", "O -2.781 -0.714 0.554", "O -1.806 -1.417 -1.823", "H 3.401 1.126 1.005", "H 3.530 -0.382 1.647", "H 1.723 -1.999 1.348", "H 0.095 -1.874 1.541", "H 0.748 1.230 3.667", "H 2.396 1.175 3.300", "H -0.543 3.361 0.559", "H -1.503 1.657 -0.853", "H 0.349 2.976 -1.653", "H -2.405 1.410 -3.163", "H 0.718 -1.651 -0.402", "H 0.773 -2.704 -1.656", "H -2.202 -1.150 -0.943", "H -2.761 0.409 -4.272", "H 3.114 -0.186 0.067", "H -2.031 -0.338 1.063", "H -3.085 -1.476 1.071", "H -0.592 -1.609 -1.646", "H -1.942 -0.658 -2.454"], "intermediate 2": ["N -0.141 -2.624 0.739", "Si -0.168 -0.832 1.459", "N -1.687 -0.517 0.712", "N -0.169 0.899 2.309", "O 1.255 -0.519 0.720", "Si 2.446 0.235 -0.107", "F -0.035 -1.496 2.955", "O 0.015 2.542 -2.112", "O -0.337 3.149 0.536", "O -1.150 0.063 -2.034", "O 0.177 -2.375 -2.146", "H -0.950 -3.194 1.007", "H -0.087 -2.621 -0.299", "H -2.254 0.274 1.013", "H -2.297 -1.292 0.454", "H 0.688 1.038 2.854", "H -0.222 1.695 1.637", "H 2.135 0.233 -1.555", "H 3.715 -0.495 0.128", "H 2.591 1.634 0.364", "H -0.945 1.016 2.969", "H 0.938 2.435 -2.387", "H -0.372 1.632 -2.146", "H -2.000 0.068 -2.500", "H 0.318 3.815 0.791", "H -0.154 2.961 -0.418", "H -0.304 -1.520 -2.236", "H -1.377 -0.069 -1.076", "H 0.687 -3.131 1.066", "H -0.316 -3.001 -2.698"], "saddle 3": ["N 2.815 0.704 -0.401", "Si 1.141 -0.247 -0.622", "N 0.251 0.917 0.358", "N -0.345 -1.457 -0.508", "O 0.906 0.231 -2.190", "Si 0.129 1.335 -3.120", "F 2.092 -1.591 -0.867", "O -2.887 0.063 2.240", "O -2.444 1.268 -0.192", "O 1.727 -1.109 1.693", "O -0.862 -1.755 2.366", "H 3.523 0.393 -1.074", "H 3.207 0.550 0.534", "H 0.703 1.821 0.499", "H -0.035 0.593 1.282", "H -0.557 -1.749 0.463", "H -1.204 -1.028 -0.868", "H 0.169 2.678 -2.488", "H 0.813 1.391 -4.434", "H -1.286 0.939 -3.323", "H -0.187 -2.310 -1.052", "H -1.624 -1.118 2.377", "H -3.768 -0.342 2.250", "H 0.880 -1.369 2.124", "H -2.670 2.209 -0.227", "H -2.817 0.513 1.360", "H 2.221 -1.937 1.596", "H -1.449 1.237 -0.092", "H 2.722 1.719 -0.518", "H -1.164 -2.548 2.832"], "intermediate 3": ["N -1.938 -1.138 0.928", "Si -0.195 -0.577 0.240", "N 1.567 0.106 -0.250", "N -0.695 -0.730 -1.478", "O 0.422 -2.170 0.346", "Si 1.146 -3.069 1.500", "F 0.210 -0.212 1.863", "O 0.610 0.695 -3.395", "O -0.311 2.705 -1.839", "O -0.867 1.175 0.191", "O -0.752 2.683 2.356", "H -2.666 -0.432 0.787", "H -2.259 -1.992 0.461", "H 2.201 0.139 0.553", "H 2.005 -0.499 -0.951", "H -0.785 3.631 2.148", "H -1.613 -0.333 -1.686", "H 2.424 -2.459 1.956", "H 0.270 -3.256 2.687", "H 1.446 -4.405 0.925", "H -0.724 -1.705 -1.779", "H -0.787 1.731 1.022", "H 1.565 0.537 -3.343", "H 0.070 2.568 2.859", "H 0.195 0.090 -2.693", "H 0.119 2.081 -2.483", "H 0.373 3.351 -1.603", "H 1.548 1.048 -0.651", "H -1.914 -1.340 1.932", "H -0.665 1.775 -0.604"], "saddle 4": ["N -2.197 -1.234 1.159", "Si -0.447 -0.602 0.519", "N 1.343 0.072 0.100", "N -0.867 -0.873 -1.217", "O 0.212 -2.186 0.719", "Si 0.848 -3.015 1.970", "F -0.105 -0.191 2.160", "O 0.325 0.710 -3.036", "O -0.435 2.580 -1.399", "O -1.150 1.067 0.357", "O 1.875 3.206 -0.226", "H -2.959 -0.599 0.906", "H -2.428 -2.150 0.765", "H 2.013 -0.201 0.823", "H 1.690 -0.317 -0.781", "H 1.851 3.904 0.448", "H -1.820 -0.588 -1.447", "H 2.078 -2.368 2.503", "H -0.118 -3.165 3.093", "H 1.213 -4.373 1.490", "H -0.788 -1.855 -1.480", "H -1.147 1.562 1.190", "H -0.093 0.030 -2.392", "H 2.615 3.444 -0.807", "H -0.157 0.616 -3.871", "H -0.147 1.958 -2.149", "H 0.416 2.948 -1.027", "H 1.412 1.094 0.018", "H -2.224 -1.335 2.178", "H -0.809 1.863 -0.565"], "intermediate 4": ["N -2.208 -1.260 1.161", "Si -0.461 -0.598 0.530", "N 1.340 0.066 0.116", "N -0.873 -0.872 -1.214", "O 0.203 -2.190 0.712", "Si 0.838 -3.021 1.961", "F -0.109 -0.224 2.183", "O 0.314 0.720 -2.994", "O -0.389 2.587 -1.414", "O -1.151 1.047 0.381", "O 1.885 3.247 -0.267", "H -2.977 -0.640 0.897", "H -2.420 -2.184 0.775", "H 2.006 -0.206 0.845", "H 1.692 -0.328 -0.761", "H 1.837 3.958 0.392", "H -1.828 -0.589 -1.442", "H 2.067 -2.375 2.502", "H -0.128 -3.182 3.082", "H 1.210 -4.376 1.476", "H -0.794 -1.854 -1.476", "H -1.150 1.530 1.220", "H -0.111 0.026 -2.355", "H 2.610 3.502 -0.860", "H -0.175 0.651 -3.828", "H -0.103 1.927 -2.158", "H 0.468 2.955 -1.035", "H 1.410 1.086 0.029", "H -2.240 -1.351 2.181", "H -0.764 1.946 -0.639"], "saddle 5": ["N -0.231 0.912 1.544", "Si 0.826 0.819 0.088", "N 2.014 0.774 -1.492", "N 2.295 1.815 0.978", "O -0.454 0.061 -0.984", "Si -1.735 0.851 -1.711", "F 0.291 2.339 -0.498", "O -0.384 -2.330 -1.313", "O -1.461 -3.153 0.870", "O 1.529 -0.695 0.490", "O -2.366 -0.746 1.555", "H -1.562 -0.114 1.543", "H -0.628 1.839 1.702", "H 2.955 0.429 -1.277", "H 2.120 1.689 -1.938", "H 2.802 1.206 1.627", "H 2.999 2.235 0.363", "H -2.480 1.676 -0.737", "H -2.615 -0.223 -2.229", "H -1.270 1.686 -2.842", "H 1.912 2.585 1.535", "H -1.850 -2.285 1.185", "H -0.389 -1.148 -1.144", "H -2.730 -0.679 2.450", "H -0.797 -2.738 -0.469", "H 0.541 -2.627 -1.346", "H 1.002 -1.224 1.102", "H 1.636 0.144 -2.204", "H 0.243 0.651 2.411", "H -2.214 -3.749 0.739"], "intermediate 5": ["N -2.262 1.391 0.942", "Si -1.308 -0.115 0.118", "N -0.634 0.904 -1.189", "N -0.243 -1.658 -0.415", "O 0.171 0.347 1.250", "Si 0.374 -0.150 2.861", "F -1.793 -1.029 1.487", "O 2.238 1.291 0.184", "O 0.928 -0.176 -3.155", "O -2.655 -0.594 -0.813", "O 2.798 -0.833 -1.331", "H -1.638 2.143 1.250", "H -2.819 1.115 1.757", "H -0.045 1.682 -0.893", "H 0.313 0.193 -2.438", "H -0.509 -1.960 -1.356", "H 0.766 -1.479 -0.443", "H 0.499 -1.618 2.944", "H -0.747 0.359 3.674", "H 1.642 0.490 3.274", "H -0.387 -2.462 0.204", "H 3.685 -0.945 -1.704", "H 1.026 0.775 0.811", "H 2.195 -0.655 -2.103", "H 2.569 0.527 -0.371", "H 2.933 1.472 0.837", "H 0.455 -0.933 -3.532", "H -1.380 1.309 -1.757", "H -2.913 1.808 0.270", "H -3.261 -1.198 -0.363"], "saddle 6": ["N 0.386 1.733 -1.445", "Si 0.656 0.034 -0.568", "N 0.248 -1.688 0.206", "N 2.377 -0.169 -0.709", "O -2.150 -0.008 -0.343", "Si -2.811 0.880 0.884", "F 0.015 -0.619 -1.957", "O 1.111 -0.601 3.073", "O 3.357 -1.294 1.682", "O 0.340 0.829 0.853", "O -3.127 0.151 -2.849", "H 0.869 2.500 -0.965", "H -0.608 1.987 -1.467", "H 0.611 -2.467 -0.353", "H 0.591 -1.816 1.163", "H -4.090 0.053 -2.919", "H 2.922 0.695 -0.717", "H -4.295 0.811 0.813", "H -2.358 0.292 2.164", "H -2.415 2.309 0.816", "H 2.695 -0.742 -1.493", "H 0.522 0.348 1.695", "H -2.545 0.037 -1.252", "H -2.768 -0.553 -3.412", "H 2.013 -0.823 2.727", "H 1.257 -0.054 3.859", "H 3.067 -0.903 0.810", "H -0.772 -1.794 0.237", "H 0.705 1.729 -2.419", "H 4.198 -0.859 1.888"], "the products' complex": ["N -0.739 -0.097 1.685", "Si -0.625 -0.745 -0.144", "N -2.505 -0.268 -0.467", "N -0.636 -1.457 -1.962", "O 3.175 0.127 0.082", "Si 3.912 0.341 -1.382", "F -1.240 -2.241 0.407", "O 1.007 -1.288 0.113", "O 1.485 1.975 1.232", "O -0.168 0.778 -0.753", "O -3.458 1.066 1.993", "H -1.636 0.339 1.947", "H -0.010 0.607 1.856", "H -2.592 0.381 -1.254", "H -3.087 -1.084 -0.682", "H 0.317 -1.715 -2.234", "H -0.962 -0.783 -2.662", "H 4.274 -0.964 -1.994", "H 5.139 1.135 -1.137", "H 3.033 1.074 -2.330", "H -1.208 -2.301 -2.066", "H -3.622 2.022 1.998", "H 2.345 -0.452 0.096", "H 0.416 1.301 -0.171", "H -4.163 0.685 2.540", "H 1.087 -2.156 0.532", "H 1.735 2.909 1.178", "H -2.955 0.201 0.335", "H -0.579 -0.858 2.351", "H 2.258 1.469 0.894"], "saddle 7": ["N 1.135 -1.801 -1.545", "Si 0.211 -0.893 -0.498", "N -0.081 -1.899 0.970", "N -1.457 -0.634 -1.120", "O 0.707 0.502 0.086", "Si 1.432 1.775 0.843", "F -2.542 1.205 0.304", "O 2.379 -2.040 2.303", "O -1.806 -0.197 2.382", "O 0.256 1.010 -2.758", "O -1.129 2.841 -1.211", "H 1.414 -1.461 -2.462", "H 1.690 -2.595 -1.231", "H -0.739 -1.377 1.611", "H -0.479 -2.829 0.791", "H -1.406 -0.266 -2.080", "H -2.024 -1.490 -1.148", "H 2.472 1.238 1.753", "H 0.412 2.510 1.619", "H 2.050 2.649 -0.176", "H -1.988 0.112 -0.535", "H 3.064 -2.508 1.800", "H 2.724 -1.137 2.401", "H -0.228 1.743 -2.304", "H -2.117 0.421 1.664", "H -1.308 0.359 3.001", "H -0.022 1.055 -3.684", "H 0.818 -2.032 1.503", "H -1.704 2.292 -0.614", "H -1.734 3.445 -1.665"], "intermediate 6": ["N 1.951 -0.473 0.232", "Si 0.559 0.381 -0.270", "N 1.524 1.090 -1.816", "N -0.615 -0.450 -1.415", "O 0.077 1.896 0.087", "Si -0.229 3.122 1.137", "F -2.904 0.662 -1.245", "O 1.513 -3.269 -0.487", "O -2.832 0.416 1.265", "O -0.387 -0.312 1.141", "O -0.393 -2.872 1.433", "H 2.026 -0.780 1.200", "H 2.871 -0.254 -0.144", "H 0.916 1.647 -2.428", "H 2.270 1.727 -1.513", "H -1.602 0.037 -1.382", "H -0.335 -0.481 -2.401", "H -1.487 3.785 0.725", "H -0.365 2.598 2.517", "H 0.891 4.091 1.083", "H -0.783 -1.425 -1.138", "H 1.153 -3.366 -1.382", "H 1.751 -2.316 -0.408", "H -0.379 -1.323 1.304", "H 0.272 -3.167 0.760", "H -3.050 1.242 1.723", "H -1.357 0.012 1.267", "H 1.971 0.381 -2.410", "H -0.055 -3.181 2.288", "H -2.972 0.584 0.276"], "saddle 8": ["N 1.223 -1.594 -1.589", "Si 0.190 -0.562 -0.739", "N -0.043 -1.821 0.702", "N -1.650 -0.687 -1.059", "O 0.557 0.571 0.389", "Si 1.493 1.772 0.987", "F -2.579 1.522 0.160", "O 2.547 -2.026 2.041", "O -2.036 -0.097 2.230", "O 0.260 0.731 -2.015", "O -0.989 2.677 -1.314", "H 1.673 -1.336 -2.463", "H 1.491 -2.521 -1.271", "H -0.718 -1.428 1.380", "H -0.374 -2.754 0.434", "H -1.868 -0.634 -2.060", "H -2.101 -1.539 -0.708", "H 2.505 1.188 1.903", "H 0.631 2.710 1.742", "H 2.189 2.499 -0.103", "H -2.142 0.132 -0.606", "H 3.225 -2.291 1.400", "H 2.815 -1.135 2.316", "H -0.353 1.733 -1.744", "H -2.238 0.586 1.545", "H -1.517 0.372 2.901", "H 0.120 0.487 -2.944", "H 0.853 -1.945 1.210", "H -1.710 2.274 -0.680", "H -1.454 3.116 -2.045"], "intermediate 7": ["N 0.479 -1.186 1.666", "Si 0.656 -1.154 -0.282", "N 0.844 -1.106 -2.242", "N 1.478 -2.648 -0.242", "O -0.987 -1.063 -0.398", "Si -2.455 -0.966 -1.099", "F -0.659 1.404 2.635", "O 2.025 1.647 2.030", "O -0.289 2.218 -1.300", "O 1.413 0.330 -0.271", "O -1.808 2.487 0.852", "H 1.373 -1.224 2.166", "H -0.019 -0.356 2.018", "H 0.430 -0.260 -2.645", "H 0.403 -1.902 -2.714", "H 1.673 0.767 0.580", "H 1.668 -3.170 0.608", "H -3.243 0.110 -0.450", "H -2.324 -0.666 -2.548", "H -3.171 -2.256 -0.935", "H 1.816 -3.136 -1.066", "H 2.316 2.552 1.838", "H 1.114 1.738 2.376", "H 0.413 1.597 -0.988", "H 0.175 3.030 -1.553", "H -1.257 2.412 0.014", "H -1.181 1.869 1.846", "H 1.828 -1.103 -2.531", "H -0.064 -2.000 1.973", "H -2.648 2.037 0.661"], "saddle 9": ["N 1.235 -0.576 0.555", "Si 0.037 -1.058 -0.901", "N -1.470 -0.993 -2.131", "N 0.791 -2.504 -1.479", "O 0.833 0.070 -1.877", "Si 0.940 1.683 -2.118", "F -1.060 0.937 -0.303", "O -1.135 1.578 1.967", "O 1.267 2.646 2.271", "O -0.977 -1.691 0.328", "O -1.164 -0.854 2.904", "H 2.200 -0.538 0.214", "H 1.039 0.336 0.978", "H -2.064 -1.828 -2.111", "H -2.067 -0.184 -1.933", "H -1.122 1.295 0.881", "H 1.656 -2.440 -2.009", "H 2.026 1.888 -3.112", "H 1.319 2.419 -0.884", "H -0.302 2.265 -2.684", "H 0.784 -3.337 -0.897", "H -0.232 1.980 2.150", "H 1.213 -1.262 1.315", "H -1.135 -1.255 1.996", "H -1.847 -2.023 0.069", "H 1.888 2.098 2.779", "H -2.001 -1.149 3.295", "H -1.137 -0.896 -3.095", "H -1.168 0.690 2.453", "H 1.654 2.699 1.381"], "intermediate 8": ["N 2.662 0.844 -0.053", "Si 1.030 -0.184 -0.376", "N 0.028 1.235 0.466", "N -0.585 -1.209 -0.726", "O 0.810 0.637 -1.867", "Si 1.292 0.412 -3.411", "F 1.955 -1.425 -1.080", "O -3.279 -0.223 2.363", "O -2.760 0.673 -0.139", "O 1.166 -0.896 1.205", "O -0.798 -1.111 3.053", "H 3.475 0.348 -0.434", "H 2.852 0.982 0.944", "H 0.319 2.155 0.122", "H 0.133 1.246 1.485", "H -0.729 -1.947 -0.031", "H -1.446 -0.641 -0.736", "H 0.748 1.523 -4.231", "H 2.774 0.418 -3.531", "H 0.784 -0.873 -3.963", "H -0.531 -1.672 -1.638", "H -2.382 -0.559 2.621", "H -3.864 -0.994 2.411", "H -0.075 -1.018 2.378", "H -3.376 1.364 -0.424", "H -3.066 0.375 0.757", "H 1.659 -1.729 1.210", "H -0.990 1.173 0.273", "H 2.658 1.769 -0.494", "H -0.462 -0.671 3.848"], "saddle 10": ["N -2.222 -1.261 1.262", "Si -0.492 -0.606 0.590", "N 1.299 0.015 0.079", "N -0.986 -0.842 -1.159", "O 0.145 -2.217 0.695", "Si 0.825 -3.097 1.885", "F -0.054 -0.294 2.233", "O 0.009 0.739 -2.902", "O -0.438 2.607 -1.406", "O -1.140 1.040 0.500", "O 1.915 3.526 -0.576", "H -2.988 -0.612 1.062", "H -2.476 -2.163 0.851", "H 1.961 -0.106 0.850", "H 1.674 -0.513 -0.713", "H 1.956 4.483 -0.414", "H -1.966 -0.596 -1.317", "H 2.093 -2.495 2.381", "H -0.087 -3.273 3.048", "H 1.141 -4.444 1.342", "H -0.892 -1.817 -1.447", "H -1.104 1.501 1.350", "H 0.963 0.593 -3.004", "H 2.613 3.357 -1.228", "H -0.358 -0.009 -2.167", "H -0.185 1.813 -2.166", "H 0.431 3.014 -1.117", "H 1.334 1.005 -0.180", "H -2.208 -1.393 2.278", "H -0.761 2.044 -0.608"]}, "run_times": ["search by a learned potential (OrbMol-v2) plus a model of solvation (30 atoms): 852 s on 32 vCPUs (AMD EPYC).", "convergence of saddles, with the descents to their ends, by B3LYP-D4 in C-PCM water, in PySCF, 24 runs (30 atoms): 88 to 1,227 s each on 8 vCPUs (AMD EPYC, Intel Xeon).", "relaxation of the lowest candidates by B3LYP-D4 in C-PCM water, in PySCF, 13 runs (30 atoms): 60 to 764 s each on 8 vCPUs (AMD EPYC, Intel Xeon).", "vibrations by B3LYP-D4 in C-PCM water, in PySCF, 20 runs (30 atoms): 489 to 861 s each on 32 vCPUs (AMD EPYC, Intel Xeon).", "def2-TZVPD single points in PySCF, in four functionals in SMD water, and in ωB97M-V also in C-PCM and a vacuum, 27 runs (2 to 30 atoms): 11 to 1,482 s each on 4 vCPUs (AMD EPYC, Intel Xeon).", "search by a learned potential (OrbMol-v2) plus a model of solvation, 4 runs (11 to 15 atoms): 122 to 392 s each on 16 vCPUs (AMD EPYC, Intel Xeon).", "relaxation of the lowest candidates by B3LYP-D4 in C-PCM water, in PySCF, 9 runs (2 to 15 atoms): 12 to 290 s each on 4 vCPUs (AMD EPYC, Intel Xeon).", "vibrations by B3LYP-D4 in C-PCM water, in PySCF (15 atoms): 116 s on 16 vCPUs (AMD EPYC).", "vibrations by B3LYP-D4 in C-PCM water, in PySCF, 4 runs (2 to 15 atoms): 7 to 311 s each on 4 vCPUs (AMD EPYC).", "search by a learned potential (OrbMol-v2) plus a model of solvation, 2 runs (2 to 6 atoms): 11 to 18 s each on 4 vCPUs (AMD EPYC)."]}